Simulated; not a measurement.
{"material": "amorphous SiO₂/largely crystalline HfO₂ with an oxide layer of 50% B and 50% Sr", "family": "dipole layers between amorphous silica and largely crystalline hafnia", "design": {"dopant": "B", "codopant": "Sr", "share": 50}, "added_cations_1e14_per_cm2": {"B": 3.63, "Sr": 3.63}, "method": "Learned potentials made this structure. NEP89 quenched the two films, and PET-MAD relaxed them, and then, with every mass set to 25 u, melted the middle of the stack at 5000 K, held it at 3200 K for 4.5 ps, cooled it to 1400 K in 9 ps and then to 100 K, and relaxed it. r²SCAN at 500 eV (PAW, Γ point, dipole correction) then relaxed it for up to 12 steps, towards 0.12 eV/Å. Atoms tagged 0 stayed where the potentials put them, and those tagged 2 moved as one body. The undoped stacks' and crystalline oxides' values were calculated beforehand in the DFT code, with the same PAW files. A threshold shift is the vacuum step of a blank, which is the same stack with a layer of HfO₂, less this stack's.", "check_against_measurements": "This method missed its check: for six elements, differences between mean shifts were 0.32 V off, where 0.25 was allowed and predicting no change gives 0.44. That supports a large change's direction, and not its size. The other quantities are unchecked. No measured shift was compared for B. Measured with Sr alone, in other stacks: the most negative of five caps of unknown dose (Kirsch et al., Applied Physics Letters, 2008), whose shifts were 0.25 to 0.6 V in size (Sivasubramani et al., VLSI Symposium 2007).", "limits": "There is no silicon channel, gate metal or fixed charge, and the layer was put at the interface by hand. The potentials have no explicit long-range electrostatics. PET-MAD's energies favour large dipoles more than r²SCAN's do, so it probably exaggerates differences between layers. The slab's free faces can set its gap. The melt's height is fixed by an assumed volume for each oxide, which the added thickness mostly repeats.", "note": "This is one small glass. Its step scatters from glass to glass by 0.6 to 1.2 V, depending on the layer, so only the mean of many is a prediction. A state's shares are as the DFT code divides it among the atoms, and another division would give other shares.", "zero_of_the_shifts": "The blank only adds HfO₂ to HfO₂, which should shift nothing, yet its vacuum step lies 0.26 ± 0.05 V from that of the stack with no layer, for an unknown cause. So the zero of these shifts is unsure by about that much, and those from the blank were mostly more negative than the measured ones.", "threshold_shift_of_all_cells_V": {"mean": -0.779, "standard_error": 0.09, "cells": 127, "mean_from_the_stack_with_no_layer": -0.516}, "r2SCAN": {"vacuum_step_hafnia_less_silica_eV": -1.873, "slab_gap_eV": 3.137, "highest_filled_state_shares": {"Si": 0.04, "O": 0.94, "Hf": 0.01, "B": 0.0, "Sr": 0.01}, "lowest_empty_state_shares": {"Si": 0.0, "O": 0.41, "Hf": 0.58, "B": 0.01, "Sr": 0.0}, "threshold_shift_V": 0.247, "largest_force_left_eV_per_angstrom": 0.102, "dopants": {"B": {"effective_coordination_number": 2.94, "oxygen_bond_angstrom": 1.373, "share_of_its_oxygens_on_Si": 0.08, "share_of_its_oxygens_on_Hf": 0.92}, "Sr": {"effective_coordination_number": 5.51, "oxygen_bond_angstrom": 2.552, "share_of_its_oxygens_on_Si": 0.47, "share_of_its_oxygens_on_Hf": 0.53}}, "Si_O_Si_bridges": 44, "oxygens_on_one_Si": 8, "O_O_bonds": 0}, "structure_from_the_learned_potentials": {"cell_angstrom": [10.5, 10.5, 29.0], "elements": "Si Si O O Si O O Si O Si Si Si O O O O Si Si O O O O Si O O O O O Si O Si O O O O O Si O Si O Si O O O O O O O O O Si O Si Si Si Si O Si O O O O O Si Si O O O O O O Si O O O O O O Hf O O O O O Hf O O Hf O Hf O O Hf O O O Hf Hf O Hf Hf O O Hf O O O O Hf Hf O Hf Hf Hf O O O O Hf O O O O O O O Hf O Hf Hf O O Hf O O O O Hf Hf Hf O Hf O O O B Sr Sr Sr O O O B O O O O B B O O Sr", "tags": "100111101110010111010010101001011010100111000111111010001110000100111010112212212112222221111121121222211212222121211112221111112122212121211122111111111111111111", "positions_angstrom": [[6.845, 5.446, 13.43], [10.06, 7.42, 6.363], [2.42, 7.739, 7.502], [3.639, 8.176, 9.841], [0.702, 0.249, 14.529], [0.675, 3.457, 9.546], [6.157, 5.785, 10.04], [6.4, 3.985, 6.91], [5.666, 10.3, 10.836], [2.3, 1.331, 12.05], [8.051, 2.419, 11.491], [7.18, 6.887, 6.057], [9.618, 8.591, 7.415], [3.944, 1.279, 12.225], [2.889, 2.609, 8.426], [0.575, 9.238, 9.672], [0.475, 3.529, 11.152], [7.39, 4.774, 9.641], [6.654, 5.325, 5.967], [0.236, 5.062, 11.654], [2.307, 5.9, 5.706], [6.117, 7.909, 5.326], [4.935, 5.337, 11.039], [0.992, 3.598, 6.9], [4.138, 4.25, 10.107], [8.722, 7.001, 5.497], [9.667, 7.49, 11.287], [6.251, 1.048, 8.474], [8.091, 9.01, 7.78], [5.633, 4.849, 12.444], [3.432, 8.661, 8.352], [1.995, 0.637, 10.641], [1.828, 0.549, 13.376], [0.709, 1.144, 8.347], [7.22, 3.482, 10.596], [4.889, 4.062, 7.479], [9.366, 5.93, 11.413], [2.571, 5.163, 8.18], [4.986, 8.916, 5.951], [1.657, 7.957, 11.659], [1.47, 0.012, 9.242], [10.189, 9.884, 12.099], [0.806, 8.001, 5.459], [0.138, 6.085, 7.124], [6.625, 2.439, 6.329], [5.631, 10.399, 13.621], [7.91, 1.028, 10.658], [8.251, 5.569, 12.56], [9.632, 2.737, 11.548], [8.789, 5.482, 9.963], [3.224, 7.889, 11.366], [2.778, 10.134, 8.345], [0.249, 8.72, 11.226], [1.266, 2.675, 8.235], [3.678, 4.028, 8.546], [6.469, 0.862, 6.849], [3.891, 6.439, 11.601], [4.83, 10.363, 12.239], [7.507, 2.2, 12.965], [7.447, 4.266, 8.109], [7.717, 10.283, 6.793], [4.834, 8.659, 7.558], [3.55, 8.438, 5.265], [6.826, 0.23, 9.781], [1.484, 5.181, 6.954], [7.299, 7.582, 7.543], [1.73, 2.856, 11.968], [7.673, 9.442, 9.272], [0.31, 9.16, 14.718], [5.354, 0.035, 5.924], [3.904, 9.023, 12.318], [2.321, 7.546, 5.887], [1.616, 4.963, 16.61], [0.465, 2.411, 18.089], [3.72, 4.367, 23.684], [6.165, 7.862, 23.732], [2.728, 0.935, 19.899], [6.485, 6.11, 21.92], [7.602, 0.862, 22.2], [9.524, 5.965, 15.701], [3.764, 6.106, 21.723], [2.727, 9.6, 18.067], [10.272, 4.18, 19.804], [9.019, 9.609, 21.723], [7.602, 4.361, 22.206], [8.973, 7.862, 23.68], [3.719, 0.862, 23.675], [2.354, 7.859, 22.201], [6.16, 0.857, 23.725], [1.342, 4.248, 18.519], [6.992, 1.413, 15.916], [5.323, 0.921, 19.751], [1.507, 8.04, 18.467], [2.968, 6.456, 17.912], [8.967, 0.864, 23.676], [7.802, 2.237, 18.647], [9.886, 7.978, 15.944], [10.267, 6.109, 23.309], [1.468, 7.378, 16.434], [2.354, 4.361, 22.206], [5.018, 9.608, 23.303], [6.484, 2.612, 21.917], [1.239, 9.61, 21.922], [6.678, 4.218, 18.493], [8.507, 6.915, 17.592], [6.164, 4.357, 23.735], [5.436, 9.576, 17.939], [9.012, 2.615, 21.723], [5.016, 6.108, 23.311], [2.35, 0.862, 22.204], [3.763, 2.618, 21.725], [9.126, 6.032, 19.666], [7.605, 7.859, 22.205], [4.149, 2.619, 19.654], [1.234, 6.109, 21.914], [8.167, 8.315, 14.988], [5.152, 7.934, 19.784], [0.422, 6.37, 18.835], [9.52, 2.302, 19.523], [8.971, 4.367, 23.681], [3.766, 9.607, 21.719], [1.233, 2.61, 21.914], [4.165, 0.986, 16.795], [7.873, 7.609, 19.992], [2.621, 4.535, 20.07], [2.592, 7.873, 20.108], [2.316, 1.107, 17.58], [5.435, 2.839, 17.949], [10.266, 9.609, 23.31], [4.197, 6.13, 19.64], [0.915, 7.858, 23.731], [0.91, 0.862, 23.733], [5.016, 2.61, 23.31], [9.784, 0.303, 19.324], [0.914, 4.358, 23.731], [7.801, 4.538, 20.105], [3.723, 7.86, 23.674], [4.146, 9.762, 19.615], [10.264, 2.61, 23.308], [6.676, 7.989, 18.279], [2.905, 2.975, 18.115], [6.299, 0.983, 17.645], [6.49, 9.608, 21.912], [9.013, 6.112, 21.723], [10.236, 9.025, 17.806], [9.283, 9.905, 18.447], [5.489, 2.406, 14.268], [8.231, 10.274, 13.335], [8.81, 3.057, 15.194], [6.904, 4.44, 14.656], [6.174, 7.854, 16.161], [9.896, 1.131, 14.47], [2.062, 6.184, 16.845], [5.173, 4.362, 19.987], [1.555, 0.574, 15.891], [7.965, 9.798, 18.092], [8.416, 4.584, 17.351], [6.933, 7.677, 15.058], [8.781, 5.777, 16.81], [6.487, 6.968, 13.95], [5.852, 6.052, 18.24], [4.238, 9.381, 15.607]]}, "structure_after_r2SCAN": {"cell_angstrom": [10.5, 10.5, 29.0], "elements": "Si Si O O Si O O Si O Si Si Si O O O O Si Si O O O O Si O O O O O Si O Si O O O O O Si O Si O Si O O O O O O O O O Si O Si Si Si Si O Si O O O O O Si Si O O O O O O Si O O O O O O Hf O O O O O Hf O O Hf O Hf O O Hf O O O Hf Hf O Hf Hf O O Hf O O O O Hf Hf O Hf Hf Hf O O O O Hf O O O O O O O Hf O Hf Hf O O Hf O O O O Hf Hf Hf O Hf O O O B Sr Sr Sr O O O B O O O O B B O O Sr", "tags": "100111101110010111010010101001011010100111000111111010001110000100111010112212212112222221111121121222211212222121211112221111112122212121211122111111111111111111", "positions_angstrom": [[6.969, 5.447, 13.339], [10.06, 7.42, 6.363], [2.42, 7.739, 7.502], [3.661, 8.179, 9.837], [1.0, 0.28, 14.438], [0.645, 3.466, 9.515], [6.19, 5.832, 10.007], [6.4, 3.985, 6.91], [5.832, 10.321, 10.84], [2.475, 1.448, 11.934], [8.158, 2.465, 11.423], [7.18, 6.887, 6.057], [9.618, 8.591, 7.415], [4.112, 1.357, 12.08], [2.889, 2.609, 8.426], [0.614, 9.262, 9.716], [0.563, 3.584, 11.117], [7.446, 4.854, 9.609], [6.654, 5.325, 5.967], [0.339, 5.129, 11.558], [2.307, 5.9, 5.706], [6.117, 7.909, 5.326], [4.981, 5.376, 11.017], [0.992, 3.598, 6.9], [4.167, 4.287, 10.097], [8.722, 7.001, 5.497], [9.74, 7.541, 11.361], [6.251, 1.048, 8.474], [8.091, 9.01, 7.78], [5.722, 4.89, 12.402], [3.432, 8.661, 8.352], [2.066, 0.72, 10.579], [2.018, 0.671, 13.245], [0.709, 1.144, 8.347], [7.353, 3.578, 10.587], [4.889, 4.062, 7.479], [9.456, 5.978, 11.352], [2.571, 5.163, 8.18], [4.986, 8.916, 5.951], [1.733, 8.036, 11.719], [1.486, 0.031, 9.241], [10.246, 9.963, 12.13], [0.806, 8.001, 5.459], [0.138, 6.085, 7.124], [6.625, 2.439, 6.329], [5.75, 10.451, 13.58], [8.061, 1.134, 10.506], [8.4, 5.468, 12.502], [9.742, 2.806, 11.642], [8.834, 5.615, 9.894], [3.291, 7.938, 11.377], [2.778, 10.134, 8.345], [0.31, 8.782, 11.282], [1.266, 2.675, 8.235], [3.678, 4.028, 8.546], [6.469, 0.862, 6.849], [3.95, 6.478, 11.62], [4.956, 10.426, 12.196], [7.581, 2.224, 12.878], [7.447, 4.266, 8.109], [7.717, 10.283, 6.793], [4.834, 8.659, 7.558], [3.55, 8.438, 5.265], [6.932, 0.274, 9.753], [1.484, 5.181, 6.954], [7.299, 7.582, 7.543], [1.873, 2.966, 11.873], [7.74, 9.456, 9.274], [0.704, 9.171, 14.536], [5.354, 0.035, 5.924], [4.022, 9.083, 12.282], [2.321, 7.546, 5.887], [2.207, 4.932, 16.292], [1.09, 2.392, 17.824], [4.398, 4.325, 23.368], [6.843, 7.819, 23.415], [3.34, 0.899, 19.606], [7.163, 6.067, 21.603], [8.28, 0.819, 21.883], [10.055, 5.866, 15.346], [4.442, 6.064, 21.407], [3.298, 9.556, 17.788], [10.909, 4.155, 19.51], [9.697, 9.567, 21.406], [8.28, 4.318, 21.889], [9.651, 7.82, 23.364], [4.397, 0.82, 23.358], [3.031, 7.816, 21.885], [6.838, 0.815, 23.408], [1.969, 4.218, 18.208], [7.488, 1.294, 15.61], [5.919, 0.878, 19.45], [2.09, 8.0, 18.162], [3.574, 6.438, 17.571], [9.644, 0.821, 23.36], [8.371, 2.175, 18.369], [10.376, 7.883, 15.676], [10.945, 6.067, 22.992], [2.028, 7.35, 16.126], [3.032, 4.318, 21.889], [5.696, 9.565, 22.987], [7.162, 2.569, 21.601], [1.917, 9.568, 21.605], [7.282, 4.147, 18.162], [9.099, 6.806, 17.281], [6.842, 4.314, 23.419], [6.015, 9.53, 17.677], [9.69, 2.572, 21.407], [5.694, 6.066, 22.995], [3.028, 0.819, 21.887], [4.441, 2.575, 21.408], [9.754, 5.976, 19.359], [8.283, 7.817, 21.888], [4.773, 2.58, 19.323], [1.912, 6.067, 21.598], [8.616, 8.178, 14.756], [5.782, 7.879, 19.515], [1.042, 6.322, 18.53], [10.113, 2.298, 19.198], [9.649, 4.325, 23.365], [4.444, 9.565, 21.402], [1.911, 2.568, 21.598], [4.664, 0.932, 16.489], [8.53, 7.575, 19.688], [3.266, 4.508, 19.754], [3.226, 7.826, 19.785], [2.864, 1.071, 17.335], [6.035, 2.778, 17.598], [10.944, 9.567, 22.994], [4.823, 6.075, 19.318], [1.593, 7.815, 23.415], [1.587, 0.819, 23.416], [5.693, 2.568, 22.994], [10.354, 0.293, 19.009], [1.592, 4.315, 23.415], [8.444, 4.477, 19.771], [4.4, 7.818, 23.357], [4.747, 9.703, 19.307], [10.942, 2.568, 22.992], [7.266, 7.941, 18.024], [3.517, 2.952, 17.801], [6.929, 0.9, 17.372], [7.167, 9.566, 21.595], [9.69, 6.069, 21.406], [10.789, 8.943, 17.554], [9.868, 9.863, 18.154], [5.665, 2.392, 14.43], [8.363, 10.407, 13.493], [9.189, 3.256, 14.608], [7.065, 4.501, 14.614], [6.654, 7.806, 15.984], [10.194, 1.156, 14.534], [2.641, 6.159, 16.523], [5.812, 4.295, 19.67], [1.97, 0.505, 15.735], [8.551, 9.751, 17.778], [9.002, 4.471, 16.998], [7.35, 7.627, 14.85], [9.352, 5.671, 16.481], [6.74, 7.022, 13.758], [6.463, 5.999, 17.96], [4.603, 9.234, 15.425]]}, "run_times": ["melt and quench of 2 cells with the learned potential PET-MAD, 64 runs (162 atoms): 2,868 to 6,389 s each on 4 vCPUs (AMD EPYC).", "r²SCAN relaxation, 128 runs (162 atoms): 114 to 1,656 s each on 16 vCPUs (AMD EPYC, Intel Xeon).", "HSE06 single point, 4 runs (162 atoms): 556 to 766 s each on 16 vCPUs (AMD EPYC, Intel Xeon)."]}